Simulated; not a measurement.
{"title": "HF replacing OH on (*O)₂Si(OH)₂, with a neighbouring group of the surface as the proton's relay, on α-quartz SiO₂(0001) with 9.7 geminal silanols per nm²", "sort": "exchange of an end group", "process": "chemical etching, by neutral molecules or atoms in a vacuum, with no ions, light or solvent", "equation": "(*O)₂Si(OH)₂ + HF(g) → (*O)₂SiF(OH) + H₂O(g)", "notation": "A star marks an atom that is bound to the rest of the solid, a dot a dangling bond, and (g) one molecule or atom in the gas.", "surface": "α-quartz SiO₂(0001) with 9.7 geminal silanols per nm².", "molecules": ["HF, hydrogen fluoride"], "series": [{"series": "A molecule breaks one of a surface atom's bonds (the etchant: HF; the surface: α-quartz SiO₂(0001) with 9.7 geminal silanols per nm²; the site: 1; the bond: to OH; the atom's end groups: (OH)₂; the atom's bonds to the solid: 2)", "what_changes": "the proton's relay", "here": "a group of the surface"}, {"series": "A molecule breaks one of a surface atom's bonds (the etchant: HF; the proton's relay: a group of the surface; the atom's end groups: (OH)₂; the atom's bonds to the solid: 2; the kind of bond: an end group's)", "what_changes": "the surface and its site", "here": "α-quartz SiO₂(0001) with 9.7 geminal silanols per nm²; site 1; (*O)₂Si(OH)₂; bond to OH"}], "method": {"slab": "The slab was cut from the bulk crystal, with five planes of Si. Its lowest layers are held at the bulk's places, and their cut bonds are capped with OH. Its top was annealed with the learned potential PET-MAD-S 1.6, and r²SCAN+rVV10 then chose among several forms. For this record DFT relaxed all but the 56 held atoms of the slab's 147 (Si₃₅H₂₈O₈₄), in a periodic cell of 12.88 by 12.88 Å at 120° (1.44 nm²) that is 25 Å high.", "dft": "Plane-wave PAW DFT, with a cutoff of 570 eV (around which the plane waves fade out), the Γ point alone, Gaussian smearing of 0.01 eV and a dipole correction. Each gas is one molecule in a box, at the same cutoff. Structures were converged on r²SCAN+rVV10's own forces, to 0.03 eV/Å unless a doubt says otherwise, by our optimiser, in which a learned potential only chooses the next point. Each energy is then a single point with a search for lower electronic states, magnetic ones included. The values in HSE06-D3(BJ), rev-vdW-DF2, RPBE and ωB97M-V are such single points on r²SCAN+rVV10's structures, and not those methods' own minima or saddles. RPBE has no dispersion term, so can put a state that dispersion binds, as it does a large adsorbed molecule, far too high.", "search": "Paths were searched with the potential PET-MAD (PET-MAD-S 1.6, learned from r²SCAN without spin), with D3(BJ) added. From 4 choices of reacting atoms it relaxed 156 poses with the bonds half made, tried to climb from 6 of them to saddles, and drove the bonds from 16 other starts, and found 14 paths, repeats included. 6 of the lowest paths were then tried in DFT. The record gives one that runs downhill from the gas if there is one, and otherwise the lowest, preferring those without side reactions. Each saddle has a negative curvature in DFT, and was followed down on both sides. A lower path, or another reaction altogether, may exist. Any barrier between the gas and the path's start wasn't searched for in DFT. Beside those counts, a second search from 25 new starts, with another learned potential, offered DFT two further paths. The lowest product was also sought by a second search, from new starts. Paths were only sought at the bonds that have a relay nearby, but products at any of the site's like bonds.", "clusters": "A value “on a cluster” is the slab's in ωB97M-V, plus the named method's less ωB97M-V's on H9FO5Si2, which is cut from each structure around the reacting atoms, with H on its 5 cut bonds. A gas is its own cluster. Those runs are the DFT code's, all-electron and scalar-relativistic, with the functionals in x2c-TZVPPall with added diffuse functions, and with no counterpoise correction. CCSD(T) is on restricted Hartree–Fock orbitals, with a frozen core and frozen natural orbitals, in x2c-TZVPPall, and MP2 adds the step to x2c-QZVPPall with diffuse functions, without extrapolating. Whatever the cluster leaves out, such as most of a molecule's binding by dispersion, stays the hybrid's. As a test of the cut, the change from r²SCAN+rVV10 to ωB97M-V in the barrier differs by 0.05 eV between cluster and slab, or 4% of that value.", "zero_point_terms": "They are harmonic, from the vibrations of 12 atoms at and around the reacting bonds, with all the others held.", "warnings": "The optimiser's points go through the program's interface for dynamics, which can warn of a trajectory's energy whenever the search jumps to an unrelated structure. A real change of electronic state at a given structure shows against its single point, and is then listed as a doubt."}, "known_errors": ["Where 17 saddles from the same search were set against experiments, mostly for small molecules on silicon and metals, r²SCAN+rVV10's energy from the gas was off by 0.38 eV on average (70% of their mean size), and too low in 16. Against seven measured activation energies of eliminations from silanes, halodisilanes and germanes in the gas, r²SCAN+rVV10 with zero-point terms was off by 0.18 eV on average (8%), and missed our mark on the changes between like reactions (0.28 eV off, or about 100% of their mean size). On those molecules ωB97M-V (7%) and CCSD(T) (5%) met our marks. The highest step of one atom's removal didn't predict the measured activation energies of eight whole etches of Si and SiO₂, and missed our mark. Three of those, all by halogens or their atoms, had a stage for which no path to a stable product was found, and the other five were off by 0.8 eV on average (about 80%).", "In a random 44 steps with a whole barrier, a harder search from another seed moved that by a mean 0.04 eV (3%), and lowered no highest saddle by over 0.05 eV, but in two it found only a barrier 0.3 or 0.5 eV (5 or 48%) higher. Of eight with a partial or stray path, it lowered one by 1.05 eV (75% of those barriers' mean). Of 11 with no barrier, it gave a saddle in one. ", "Energies are electronic ones, extrapolated to no smearing, with no zero-point, thermal or entropy terms and no spin–orbit coupling. They hold for this slab and coverage, and the slab's size wasn't varied for this case."], "doubts": ["Some of these results are doubtful; see the notes after them."], "reacting_bonds": {"mechanism_searched": "The reacting Si atom gains F, and the O atom from which it parts gains H. The proton goes by way of a neighbouring group of the surface, which takes it and gives up one of its own.", "site_and_mechanism": "by a relay", "bonds_to_form": ["Si85–F148", "O134–H149", "O120–H141"], "bonds_to_break": ["F148–H149", "O134–H141", "Si85–O120"]}, "outcome": "One saddle was found on the path.", "values": [{"quantity": "barrier", "definition": "The energy of the saddle less that of the path's start.", "eV": {"r²SCAN+rVV10": 1.24, "CCSD(T) on a cluster": 1.45, "HSE06-D3(BJ)": 1.38, "rev-vdW-DF2": 1.25, "RPBE": 1.45, "ωB97M-V": 1.31}, "agreement": "The slab's 4 methods with dispersion span 0.14 eV, or 11% of r²SCAN+rVV10's value.", "zero_point_term_to_add_eV": {"r²SCAN+rVV10": -0.05}}, {"quantity": "saddle's energy from the gas", "definition": "The energy of the saddle less that of the reactants apart. It's negative where the saddle lies below the gas's level.", "eV": {"r²SCAN+rVV10": 0.66, "CCSD(T) on a cluster": 1.0, "HSE06-D3(BJ)": 0.83, "rev-vdW-DF2": 0.71, "RPBE": 1.16, "ωB97M-V": 0.85}, "agreement": "The slab's 4 methods with dispersion agree on the sign, and span 0.19 eV, or 29% of r²SCAN+rVV10's value. RPBE, without dispersion, has the same sign as r²SCAN+rVV10.", "zero_point_term_to_add_eV": {"r²SCAN+rVV10": 0.03}}, {"quantity": "reverse barrier", "definition": "The energy of the saddle less that of the path's end.", "eV": {"r²SCAN+rVV10": 1.18, "CCSD(T) on a cluster": 1.45, "HSE06-D3(BJ)": 1.21, "rev-vdW-DF2": 1.07, "RPBE": 1.31, "ωB97M-V": 1.31}, "agreement": "The slab's 4 methods with dispersion span 0.24 eV, or 20% of r²SCAN+rVV10's value.", "zero_point_term_to_add_eV": {"r²SCAN+rVV10": -0.05}}, {"quantity": "adsorption energy", "definition": "The energy of the path's start less that of the reactants apart. It's negative where the gas binds, before it reacts. Only places near the reacting sites were searched.", "eV": {"r²SCAN+rVV10": -0.58, "CCSD(T) on a cluster": -0.44, "HSE06-D3(BJ)": -0.55, "rev-vdW-DF2": -0.55, "RPBE": -0.29, "ωB97M-V": -0.46}, "agreement": "The slab's 4 methods with dispersion agree on the sign, and span 0.12 eV, or 21% of r²SCAN+rVV10's value. RPBE, without dispersion, has the same sign as r²SCAN+rVV10.", "zero_point_term_to_add_eV": {"r²SCAN+rVV10": 0.08}}, {"quantity": "reaction energy", "definition": "The energy of the products apart less that of the reactants apart. It's negative where the step releases energy. The surface after was relaxed from this path's end, and may not be in its lowest form.", "eV": {"r²SCAN+rVV10": -0.12, "CCSD(T) on a cluster": -0.1, "HSE06-D3(BJ)": -0.07, "rev-vdW-DF2": -0.07, "RPBE": -0.2, "ωB97M-V": -0.09}, "agreement": "The slab's 4 methods with dispersion agree on the sign, and span 0.05 eV, or 42% of r²SCAN+rVV10's value. RPBE, without dispersion, has the same sign as r²SCAN+rVV10.", "zero_point_term_to_add_eV": {"r²SCAN+rVV10": 0.0}}, {"quantity": "reaction energy before anything leaves", "definition": "The energy of the path's end less that of the reactants apart.", "eV": {"r²SCAN+rVV10": -0.52, "CCSD(T) on a cluster": -0.45, "HSE06-D3(BJ)": -0.37, "rev-vdW-DF2": -0.37, "RPBE": -0.15, "ωB97M-V": -0.46}, "agreement": "The slab's 4 methods with dispersion agree on the sign, and span 0.15 eV, or 29% of r²SCAN+rVV10's value. RPBE, without dispersion, has the same sign as r²SCAN+rVV10.", "zero_point_term_to_add_eV": {"r²SCAN+rVV10": 0.08}}, {"quantity": "desorption energy of what leaves", "definition": "The energy of the products apart less that of the path's end. It includes the surface's relaxation afterwards, and no barrier to it was searched for.", "eV": {"r²SCAN+rVV10": 0.41, "CCSD(T) on a cluster": 0.35, "HSE06-D3(BJ)": 0.31, "rev-vdW-DF2": 0.3, "RPBE": -0.05, "ωB97M-V": 0.37}, "agreement": "The slab's 4 methods with dispersion agree on the sign, and span 0.11 eV, or 27% of r²SCAN+rVV10's value. RPBE, without dispersion, has the opposite sign to r²SCAN+rVV10.", "zero_point_term_to_add_eV": {"r²SCAN+rVV10": -0.08}}], "rate_constants": {"about": "log₁₀ of rates in s⁻¹ over one saddle at one site, by harmonic transition-state theory. Each takes its method's energies, and r²SCAN+rVV10's quantum vibrations of the atoms that the zero-point terms cover, with those under 50 cm⁻¹ raised to that. The spread is that of the methods with dispersion. It isn't the whole error, since tunnelling, other paths, anharmonic motion and the other atoms' entropy are left out. None is given where a barrier is too low for the theory, or from a molecule that the method binds by under 3kT. They haven't been checked against measurements, and aren't rates of growth or etching.", "tables": [{"of": "From the gas over the saddle. It's for a free site and an ideal gas at 1 Torr, and holds while adsorbed molecules mostly desorb again. None is given where they would mostly fill the site.", "rates": [{"celsius": 25, "log10_per_second": {"r²SCAN+rVV10": -8.9, "CCSD(T) on a cluster": -14.8, "HSE06-D3(BJ)": -11.9, "rev-vdW-DF2": -9.8, "RPBE": -17.4, "ωB97M-V": -12.2}, "spread_in_decades": 5.9}, {"celsius": 250, "log10_per_second": {"r²SCAN+rVV10": -4.3, "CCSD(T) on a cluster": -7.6, "HSE06-D3(BJ)": -6.0, "rev-vdW-DF2": -4.8, "RPBE": -9.1, "ωB97M-V": -6.2}, "spread_in_decades": 3.3}, {"celsius": 600, "log10_per_second": {"r²SCAN+rVV10": -1.9, "CCSD(T) on a cluster": -3.8, "HSE06-D3(BJ)": -2.9, "rev-vdW-DF2": -2.1, "RPBE": -4.7, "ωB97M-V": -3.0}, "spread_in_decades": 1.9}]}, {"of": "From the path's start over the saddle. The molecule can desorb instead, so this doesn't rank gases by how readily they react.", "rates": [{"celsius": 25, "log10_per_second": {"r²SCAN+rVV10": -7.9, "CCSD(T) on a cluster": -11.5, "HSE06-D3(BJ)": -10.4, "rev-vdW-DF2": -8.2, "RPBE": -11.4, "ωB97M-V": -9.1}, "spread_in_decades": 3.6}, {"celsius": 250, "log10_per_second": {"r²SCAN+rVV10": 0.6, "CCSD(T) on a cluster": -1.4, "HSE06-D3(BJ)": -0.8, "rev-vdW-DF2": 0.5, "RPBE": -1.4, "ωB97M-V": -0.1}, "spread_in_decades": 2.0}, {"celsius": 600, "log10_per_second": {"r²SCAN+rVV10": 5.1, "CCSD(T) on a cluster": 3.9, "HSE06-D3(BJ)": 4.3, "rev-vdW-DF2": 5.0, "RPBE": null, "ωB97M-V": 4.7}, "spread_in_decades": 1.2}]}, {"of": "Backwards from the path's end over the saddle. The molecule can desorb instead, so this doesn't rank gases by how readily they react.", "rates": [{"celsius": 25, "log10_per_second": {"r²SCAN+rVV10": -7.6, "CCSD(T) on a cluster": -12.2, "HSE06-D3(BJ)": -8.0, "rev-vdW-DF2": -5.8, "RPBE": null, "ωB97M-V": -9.8}, "spread_in_decades": 6.4}, {"celsius": 250, "log10_per_second": {"r²SCAN+rVV10": 0.2, "CCSD(T) on a cluster": -2.4, "HSE06-D3(BJ)": 0.0, "rev-vdW-DF2": 1.2, "RPBE": null, "ωB97M-V": -1.1}, "spread_in_decades": 3.6}, {"celsius": 600, "log10_per_second": {"r²SCAN+rVV10": 4.2, "CCSD(T) on a cluster": 2.7, "HSE06-D3(BJ)": null, "rev-vdW-DF2": null, "RPBE": null, "ωB97M-V": 3.5}}]}]}, "notes": ["A separate search over sites and conformers found no product of this equation alone that lies more than 0.05 eV below this path's."], "states": {"about": "All of these are r²SCAN+rVV10's, unless a key names another method. An atom's number is its place in the cell, and a bonded neighbour is any atom within about 1.3 times the sum of the covalent radii, which at a saddle can be a mere contact. Energies count from the surface before the step, with any arriving gas far away. An imaginary wavenumber is from DFT's curvature along a direction that the optimiser's model gave, so its size is a lower limit. Stiff vibrations are the harmonic ones above 1300 cm⁻¹, of the atoms around the reacting bonds alone. A slab's gap and edges are those of the whole thin slab at its k-points, surface states and underside included, so they aren't the material's own. Where a molecule has no bound empty level, its LUMO is a state of its box. The dipole is the whole cell's, and is positive where its positive end is on top.", "in_order": [{"state": "the surface before the step", "is": "a minimum", "lengths_Å": {"O120–H141": 1.8, "O134–H141": 0.98, "Si85–O120": 1.64}, "stiff_vibrations_per_cm": [3456, 3468, 3606], "bonded_neighbours_Å": {"Si85": "O140 1.62, O78 1.62, O77 1.62, O120 1.64", "O120": "H127 0.97, Si85 1.64", "O134": "H141 0.98, Si86 1.62", "H141": "O134 0.98"}, "bader_charges_e": {"Si85": 3.35, "O120": -1.47, "O134": -1.5, "H141": 0.66}, "gap_eV": {"r²SCAN+rVV10": 6.47, "HSE06-D3(BJ)": 7.65}, "band_edges_from_the_vacuum_eV": {"r²SCAN+rVV10": {"highest_filled": -8.38, "lowest_empty": -1.91}, "HSE06-D3(BJ)": {"highest_filled": -9.3, "lowest_empty": -1.64}}, "dipole_e_Å": -0.06}, {"state": "the arriving gas", "is": "a molecule of HF", "lengths_Å": {"F148–H149": 0.92}, "stiff_vibrations_per_cm": [4095], "bonded_neighbours_Å": {"F148": "H149 0.92", "H149": "F148 0.92"}, "bader_charges_e": {"F148": -0.72, "H149": 0.72}, "homo_lumo_gap_eV": {"r²SCAN+rVV10": 9.73, "HSE06-D3(BJ)": 10.74}}, {"state": "the path's start", "is": "a minimum", "energy_eV": -0.58, "lengths_Å": {"Si85–F148": 4.48, "O134–H149": 1.5, "O120–H141": 1.68, "F148–H149": 0.97, "O134–H141": 0.99, "Si85–O120": 1.64}, "stiff_vibrations_per_cm": [2998, 3246, 3448, 3524], "bonded_neighbours_Å": {"Si85": "O140 1.61, O78 1.62, O77 1.62, O120 1.64", "O120": "H127 0.98, Si85 1.64", "O134": "H141 0.99, Si86 1.63", "H141": "O134 0.99", "F148": "H149 0.97", "H149": "F148 0.97"}, "bader_charges_e": {"Si85": 3.35, "O120": -1.47, "O134": -1.5, "H141": 0.68, "F148": -0.77, "H149": 0.74, "sum over the atoms from the gas": -0.03}, "gap_eV": {"r²SCAN+rVV10": 6.46, "HSE06-D3(BJ)": 7.65}, "dipole_e_Å": -0.22}, {"state": "the saddle", "is": "a saddle", "energy_eV": 0.66, "lengths_Å": {"Si85–F148": 2.28, "O134–H149": 1.07, "O120–H141": 1.04, "F148–H149": 1.33, "O134–H141": 1.47, "Si85–O120": 1.74}, "angles_deg": {"H149–F148–Si85": 103, "O120–Si85–F148": 73, "F148–H149–O134": 159, "H141–O134–H149": 80, "O134–H141–O120": 160, "Si85–O120–H141": 119}, "imaginary_wavenumber_per_cm": 245, "stiff_vibrations_per_cm": [1702, 2086, 2529, 3065, 3531], "bonded_neighbours_Å": {"Si85": "O78 1.61, O140 1.61, O77 1.65, O120 1.74, F148 2.28", "O120": "H127 1.00, H141 1.04, Si85 1.74", "O134": "H149 1.07, Si86 1.61", "H141": "O120 1.04", "F148": "Si85 2.28", "H149": "O134 1.07"}, "bader_charges_e": {"Si85": 3.35, "O120": -1.41, "O134": -1.52, "H141": 0.68, "F148": -0.81, "H149": 0.68}, "gap_eV": {"r²SCAN+rVV10": 6.26, "HSE06-D3(BJ)": 7.49}, "dipole_e_Å": -0.08}, {"state": "the path's end", "is": "a minimum", "energy_eV": -0.52, "lengths_Å": {"Si85–F148": 1.6, "O134–H149": 0.96, "O120–H141": 0.96, "F148–H149": 1.86, "O134–H141": 5.42, "Si85–O120": 3.16}, "stiff_vibrations_per_cm": [1658, 3432, 3709, 3758, 3865], "bonded_neighbours_Å": {"Si85": "F148 1.60, O140 1.61, O78 1.61, O77 1.61", "O120": "H141 0.96, H127 0.97", "O134": "H149 0.96, Si86 1.62", "H141": "O120 0.96", "F148": "Si85 1.60", "H149": "O134 0.96"}, "bader_charges_e": {"Si85": 3.36, "O120": -1.17, "O134": -1.48, "H141": 0.57, "F148": -0.87, "H149": 0.65}, "gap_eV": {"r²SCAN+rVV10": 5.97, "HSE06-D3(BJ)": 7.23}, "dipole_e_Å": 0.11}, {"state": "the surface after the step", "is": "a minimum", "lengths_Å": {"Si85–F148": 1.59, "O134–H149": 0.96, "F148–H149": 1.95}, "stiff_vibrations_per_cm": [3370, 3765], "bonded_neighbours_Å": {"Si85": "F148 1.59, O140 1.61, O78 1.61, O77 1.61", "O134": "H149 0.96, Si86 1.63", "F148": "Si85 1.59", "H149": "O134 0.96"}, "bader_charges_e": {"Si85": 3.36, "O134": -1.47, "F148": -0.87, "H149": 0.65}, "gap_eV": {"r²SCAN+rVV10": 6.28, "HSE06-D3(BJ)": 7.47}, "band_edges_from_the_vacuum_eV": {"r²SCAN+rVV10": {"highest_filled": -8.2, "lowest_empty": -1.92}, "HSE06-D3(BJ)": {"highest_filled": -9.13, "lowest_empty": -1.66}}, "dipole_e_Å": -0.08}, {"state": "the leaving gas", "is": "a molecule of H₂O", "lengths_Å": {"O120–H141": 0.96}, "stiff_vibrations_per_cm": [1642, 3811, 3913], "bonded_neighbours_Å": {"O120": "H141 0.96, H127 0.96", "H141": "O120 0.96"}, "bader_charges_e": {"O120": -1.14, "H141": 0.57}, "homo_lumo_gap_eV": {"r²SCAN+rVV10": 7.22, "HSE06-D3(BJ)": 7.97}}]}, "structures": {"about": "Positions in Å of the reacting groups and the atoms that hold them, with the vacuum along +z. The minima and saddles are r²SCAN+rVV10's. The slab is periodic in its plane, so two bonded atoms may be printed a cell apart.", "the path's start": "O77 -4.85 10.06 12.95; O78 -2.73 11.36 13.82; Si85 -3.98 10.44 14.27; Si86 -4.99 15.25 14.27; O120 -4.97 11.34 15.23; H127 -5.91 11.08 15.23; O134 -4.50 13.93 15.09; O140 -3.25 9.20 15.02; H141 -4.85 13.01 15.04; F148 -2.84 13.87 16.92; H149 -3.54 13.91 16.25", "the saddle": "O77 -4.93 9.98 13.22; O78 -2.70 11.04 13.48; Si85 -3.93 10.56 14.39; Si86 -5.00 15.19 14.30; O120 -5.23 11.43 15.17; H127 -6.16 11.10 14.99; O134 -4.66 13.84 15.10; O140 -3.37 9.44 15.40; H141 -5.20 12.46 15.18; F148 -2.98 12.26 15.58; H149 -3.77 13.30 15.31", "the path's end": "O77 -4.92 10.10 13.14; O78 -2.64 11.27 13.73; Si85 -3.86 10.38 14.31; Si86 -4.90 15.22 14.28; O120 -5.84 8.98 16.33; H127 -6.46 9.64 16.01; O134 -4.14 13.99 15.01; O140 -3.11 9.14 15.00; H141 -5.63 9.27 17.22; F148 -4.58 11.32 15.38; H149 -4.58 13.18 15.29"}, "notes_on_the_results": {"doubts": ["Another proposed path, which might be lower, came to nothing in DFT. It reacted in another way first."]}, "run_times": ["search for the step's paths with the learned potential PET-MAD and D3(BJ) (149 atoms): 7,964 s on 16 vCPUs (AMD EPYC).", "starts for a second search with the learned potential PET-MAD and D3(BJ) (149 atoms): 828 s on 8 vCPUs (AMD EPYC).", "searches for saddles and their ends with a learned potential, and not DFT (149 atoms): 108 s on one shared H100.", "single points on a second search's paths with the learned potential PET-MAD and D3(BJ) (149 atoms): 246 s on 4 vCPUs (AMD EPYC).", "r²SCAN+rVV10 relaxation, with the learned potential PET-MAD choosing the steps, 11 runs (146 to 149 atoms): 38 to 258 s each on 16 vCPUs (AMD EPYC, Intel Xeon).", "r²SCAN+rVV10 single point, with a search for lower electronic states, 14 runs (146 to 149 atoms): 61 to 138 s each on 16 vCPUs (AMD EPYC, Intel Xeon).", "r²SCAN+rVV10 relaxation of a molecule in the DFT code, with the learned potential PET-MAD choosing the steps, 2 runs (2 to 3 atoms): 11 to 15 s each on 8 vCPUs (AMD EPYC).", "r²SCAN+rVV10 single point of a molecule in the DFT code, with a search for lower electronic states, 2 runs (2 to 3 atoms): 17 to 27 s each on 8 vCPUs (AMD EPYC).", "r²SCAN+rVV10 search for saddles and their ends in the DFT code, with the learned potential PET-MAD choosing the steps (149 atoms): 2,745 s on 16 vCPUs (AMD EPYC).", "search for the lowest product with the learned potential PET-MAD and D3(BJ), 2 runs (149 atoms): 723 to 769 s each on 16 vCPUs (AMD EPYC).", "first guesses at the step's saddles with the learned potential PET-MAD and D3(BJ) (149 atoms): 435 s on 16 vCPUs (Intel Xeon).", "relaxations with a learned potential, and not DFT (146 atoms): 15 s on one shared H100.", "checks of the proposed structures with the learned potential PET-MAD and D3(BJ) (149 atoms): 32 s on 8 vCPUs (Intel Xeon).", "rev-vdW-DF2 single point of a molecule in the DFT code, with a search for lower electronic states, 2 runs (2 to 3 atoms): 9 to 20 s each on 8 vCPUs (AMD EPYC).", "RPBE single point of a molecule in the DFT code, with a search for lower electronic states, 2 runs (2 to 3 atoms): 6 to 11 s each on 8 vCPUs (AMD EPYC).", "HSE06-D3(BJ) single point of a molecule in the DFT code, with a search for lower electronic states, 2 runs (2 to 3 atoms): 12 to 21 s each on 8 vCPUs (AMD EPYC).", "ωB97M-V single point of a molecule in the DFT code, with a search for lower electronic states, 2 runs (2 to 3 atoms): 30 to 58 s each on 8 vCPUs (AMD EPYC).", "rev-vdW-DF2 single point, with a search for lower electronic states (147 atoms): 62 s on 16 vCPUs (AMD EPYC).", "RPBE single point, with a search for lower electronic states (147 atoms): 42 s on 16 vCPUs (AMD EPYC).", "HSE06-D3(BJ) single point, with a search for lower electronic states (147 atoms): 12 s on one H200.", "ωB97M-V single point, with a search for lower electronic states (147 atoms): 23 s on one H200.", "rev-vdW-DF2 single points on 4 structures in the DFT code, with a search for lower electronic states (149 atoms): 168 s on 16 vCPUs (AMD EPYC).", "RPBE single points on 4 structures in the DFT code, with a search for lower electronic states (149 atoms): 150 s on 16 vCPUs (AMD EPYC).", "HSE06-D3(BJ) single points on 4 structures in the DFT code, with a search for lower electronic states (149 atoms): 64 s on one H200.", "ωB97M-V single points on 4 structures in the DFT code, with a search for lower electronic states (149 atoms): 97 s on one H200.", "r²SCAN+rVV10 force constants by finite differences in the DFT code, 5 runs (146 to 149 atoms): 498 to 1,106 s each on 16 vCPUs (AMD EPYC, Intel Xeon).", "r²SCAN+rVV10 force constants by finite differences in the DFT code, 2 runs (2 to 3 atoms): 25 to 66 s each on 8 vCPUs (AMD EPYC, Intel Xeon).", "single points of a molecule or a capped cluster in HSE06-D3(BJ), ωB97M-V, r²SCAN+rVV10, in a triple-zeta basis, in the DFT code, 7 runs (2 to 17 atoms): 3 to 23 s each on 8 vCPUs (AMD EPYC, Intel Xeon).", "CCSD(T) of a molecule or a capped cluster in a triple-zeta basis, with MP2 in a quadruple-zeta one, in the DFT code, 5 runs (14 to 17 atoms): 39 to 75 s each on 16 vCPUs (AMD EPYC, Intel Xeon).", "CCSD(T) of a molecule or a capped cluster in a triple-zeta basis, with MP2 in a quadruple-zeta one, in the DFT code, 2 runs (2 to 3 atoms): 4 to 7 s each on 8 vCPUs (AMD EPYC)."]}